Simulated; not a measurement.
{"formula": "FeSnOS", "space_group": "P4/nmm", "property": "band gap", "method": {"name": "HSE06, without phonons or spin–orbit coupling", "program": "dft", "known_error": "In our tests on 44 magnetic insulators of 3d metals, HSE06 missed the measured gap, mostly an edge of absorption, by 0.7 eV on average, and was usually too wide."}, "notes": ["Whether the gap is direct is judged in the zone of the magnetic cell, which is 4 times as large as the crystal's primitive cell and folds its bands.", "HSE06 can hold up moments and open a false gap in a compound that is really a metal, as many with one d electron or a mixed valence are.", "HSE06 with spin–orbit coupling isn't set up here for magnets.", "Spin–orbit coupling, which is left out, may change this gap.", "The remaining notes are on the crystal's structure and ground state.", "Without a U, r²SCAN can turn an insulating sulfide or selenide with moments into a metal, as r²SCAN did GaV₄S₈ in our tests, though most such metals had no gap in HSE06 either.", "r²SCAN can give a metal moments that are too large, or that the real one lacks, and can choose the wrong order."], "caution": "The crystal's structure or ground state is in some doubt; see the notes after the results.", "values": {"band_gap_eV": 0.72, "gap_type": "indirect", "least_direct_gap_eV": 1.12, "band_gap_with_spin_orbit_eV": null}, "structure": {"origin_choice": 2, "cell": {"a": 4.033, "c": 8.596}, "sites": [["Fe", "2c", 0.25, 0.25, 0.018], ["Sn", "2c", 0.25, 0.25, 0.6667], ["O", "2a", 0.75, 0.25, 0], ["S", "2c", 0.25, 0.25, 0.3537]], "relaxed_in": "r²SCAN", "starting_structure": "a calculated one from the Open Quantum Materials Database"}, "ground_state": {"method": "r²SCAN", "program": "dft", "energy_above_hull_meV_per_atom": 189, "band_gap_eV": 0.0, "band_gap_with_spin_orbit_eV": 0.0, "magnetic_order": "antiferromagnetic", "kind_of_order_is_decided_in_this_method": false}, "notes_on_the_results": {"notes": ["The structure was relaxed as a metal's, since r²SCAN leaves it no gap.", "The remaining notes are on the crystal's structure and ground state.", "The magnetic order is undecided, since the states that were compared may fill their orbitals differently.", "In its magnetic order, a distortion shifts atoms by up to 0.01 Å, which is averaged out in the structure that is given."]}, "run_times": {"this_property": ["HSE06 single point with band energies, 2 runs (32 atoms, 32 k-points, bands at 5 k-points, spin-polarised): 2.8 to 3.7 min each on 32 vCPUs (AMD EPYC).", "PBEsol+U single point, 2 runs (32 atoms, 4 k-points, spin-polarised): 20 to 29 s each on 4 vCPUs (AMD EPYC).", "PBEsol+U search for the lowest filling of the orbitals (32 atoms, 4 k-points, spin-polarised, light settings): 11 min on 4 vCPUs (AMD EPYC).", "Together these used 4.3 vCPU-hours."]}}